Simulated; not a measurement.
{"formula": "Cs2SiH4F2", "space_group": "C2/m", "property": "Bader charges", "method": {"name": "r²SCAN, with Bader's analysis of the density", "program": "our DFT code", "known_error": "In our tests on over 100 crystals, our DFT code's and VASP's mean charges of an element differed by 0.01 e in the median, and by about 0.3 e at most, in perchlorates, where our DFT code's match a calculation with all the electrons."}, "notes": ["A Bader charge is not an oxidation state: in a salt it's usually smaller, and in an alloy it also counts how the atoms share the space.", "Our own script averages the atoms' charges, and gives any maximum of the density on a bond between two like atoms of a non-metal or metalloid to those atoms.", "The remaining notes are on the crystal's structure and ground state.", "The gap in r²SCAN is typically 20 to 30% too narrow, by our tests."], "structure": {"cell": {"a": 10.121, "b": 6.006, "c": 4.958, "beta": 92.89}, "sites": [["Cs", "4i", 0.3292, 0, 0.7232], ["Si", "2a", 0, 0, 0], ["H", "8j", 0.0595, 0.1863, 0.8172], ["F", "4i", 0.1498, 0, 0.2047]], "relaxed_in": "r²SCAN", "starting_structure": "a calculated one from the Alexandria database"}, "values": {"mean_charges_e": {"Cs": 0.86, "Si": 3.01, "H": -0.73, "F": -0.91}, "mean_basin_volumes_Å3": {"Cs": 34.8, "Si": 3.7, "H": 11.7, "F": 15.2}}, "ground_state": {"method": "r²SCAN", "program": "our DFT code", "energy_above_hull_meV_per_atom": 37, "magnetic_order": "none"}, "run_times": {"this_property": ["Our DFT code, r²SCAN single point with Bader charges (9 atoms, 240 k-points): 21 s on 4 vCPUs (Intel Xeon)."]}}